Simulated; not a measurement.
{"formula": "CaCu2Sb2", "space_group": "P4/nmm", "property": "optical response and colour of a metal", "method": {"name": "r²SCAN", "program": "dft", "known_error": "In our tests on 21 metals, its reflectance near 633 nm missed the measured one by 4 percentage points in the median, but by 19 to 28 in copper, TiN and AuAl₂, and in an earlier test by 38 in VN."}, "notes": ["The spectrum is that of independent particles, without local fields or spin–orbit coupling. The free electrons' damping isn't calculated, but taken as 0.1 eV. The transitions between bands are smeared by 0.1 eV, and their lifetimes, which would smooth peaks and dips, are left out.", "A reflectance is a flat surface's at normal incidence, and the colour is that of its mirror reflection in daylight. They and ε are means over polarisations. The film is free-standing and has that mean ε, and the sunlight is AM1.5G. The sphere is far smaller than the wavelength, and a value for a range is a mean over photon energy. The dip is the lowest clear local minimum from 390 to 750 nm, and its place is only rough.", "r²SCAN puts the filled d bands of Cu too high, so any transitions from them begin too low, in a true metal by some tenths of an eV.", "The lowest plasmon is taken as the first energy at which ε₁ rises through zero with an ε₂ under 2, or under 5 if that zero is sharp. The strongest peak of energy loss can lie far higher. Over 8 eV ε₁ often grazes zero, so the plasmon can be many eV wide, and another zero could have counted. Its energy hasn't been tested against measurement."], "caution": "The crystal's structure or ground state is in some doubt; see the notes after the results.", "structure": {"origin_choice": 2, "cell": {"a": 4.448, "c": 10.877}, "sites": [["Ca", "2c", 0.25, 0.25, 0.2308], ["Cu", "2a", 0.75, 0.25, 0], ["Cu", "2c", 0.25, 0.25, 0.6366], ["Sb", "2b", 0.75, 0.25, 0.5], ["Sb", "2c", 0.25, 0.25, 0.8674]], "relaxed_in": "r²SCAN", "starting_structure": "a calculated one from the Open Quantum Materials Database"}, "values": {"unscreened_plasma_energy_of_free_electrons_eV": 4.83, "least_unscreened_plasma_energy_over_polarisations_eV": 2.02, "polarisation_of_plasmon_and_onset": "across c", "lowest_plasmon_eV": 13.9, "interband_onset_eV": null, "reflectance_percent": {"450 nm": 51, "550 nm": 44, "633 nm": 36, "650 nm": 34}, "permittivity_at_633_nm": {"ε1": 14, "ε2": 8.6}, "dip_in_reflectance": {"wavelength_nm": 680, "reflectance_percent": 32}, "interband_ε2": {"0.5 eV": 23, "0.75 eV": 15, "1 eV": 11, "1.25 eV": 6.1, "1.5 eV": 4.5, "2 eV": 10, "3 eV": 18, "5 eV": 6.4}, "colour_CIELAB": {"L*": 72, "a*": -4, "b*": -8, "C*": 8}, "sunlight_absorbed_by_an_opaque_piece_percent": 48, "daylight_through_a_10_nm_film_percent": 26, "width_of_hyperbolic_range_eV": 0.68, "absorption_of_a_small_sphere_in_water_um2_per_um3": {"400 to 700 nm": 11, "700 to 1350 nm": 8.9}, "mean_interband_ε2_from_800_to_2500_nm": 11}, "ground_state": {"method": "r²SCAN", "program": "dft", "energy_above_hull_meV_per_atom": 44, "magnetic_order": "none"}, "notes_on_the_results": {"notes": ["The free electrons' plasma energy is 4.83 eV (5.7 across c and 2.0 along c). The plasmon is given for light polarised across c, where the crystal conducts best. That polarisation's ε₁ first rises through zero at 1.74 eV, but with an ε₂ of 5.2 that is too damped to count as a plasmon. The lowest zero that is sharp, or has little loss, is the plasmon at 13.90 eV.", "Up to 8 eV, the mean ε₂ of the transitions between bands has a local peak of 21 at 2.8 eV. For light polarised across c, the ε₂ of the transitions between bands is already over 1 at 0.3 eV, the lowest energy that is looked at, so no onset is given. A clear window, in which it stays under 1 just above the plasmon, is looked for only where the plasmon lies under 5 eV.", "At 633 nm, by axis, ε is 6.0 + 6.5i across c and 31 + 13i along c. Depending on the polarisation, it reflects 29% across c and 50% along c, a contrast of 22 points by the unrounded values.", "Between 0.5 and 5 eV, a small sphere of it in water absorbs with its most prominent peak at 1.65 eV, where its cross-section for each volume is 21 μm² per μm³ and ε is −2.5 + 5.6i for the polarisation that absorbs most. By 5 eV that cross-section has risen further, to 79. The sphere's plasmon needs ε₁ near −3.5 and a small ε₂.", "From 0.82 eV to 1.50 eV the crystal is hyperbolic: ε₁ is negative for one polarisation and positive for another, and in both larger in size than ε₂. The loss matters least at 1.12 eV, where ε is −23 + 13i across c and 11 + 2.8i along c. Its lower end is set by the positive ε₁, and just beyond it ε is 4.7 + 4.8i along c. Its upper end is set by the negative ε₁, and just beyond it ε is −6.5 + 6.6i across c.", "The remaining notes are on the crystal's structure and ground state.", "Learned potentials relaxed some other structures of this formula and put them higher, and DFT didn't calculate them, so one may still be lower."]}, "run_times": {"this_property": ["r²SCAN single point with independent-particle optics (10 atoms, 294 k-points, 147-point k-mesh for the optics, 152 bands, k·p interpolation between the k-points): 87 s on 4 vCPUs (AMD EPYC)."]}}